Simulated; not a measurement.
{"formula": "RbBiGeS4", "space_group": "P2_1/c", "property": "relaxed structure and ground state", "method": {"name": "r²SCAN0", "program": "dft", "in_general": "The crystal is relaxed with density functional theory in a plane-wave PAW code, using r²SCAN0, a hybrid of r²SCAN with a quarter of exact exchange, with spin. DFT starts from a learned potential's guess (PET-MAD or PET-OMat) where that lies near the starting structure, and from the starting structure too where the guess goes far. A few collinear magnetic orders are tried wherever a moment survives, and the relaxation keeps the starting symmetry unless such an order lowers it. All this is at 0 K, for perfectly ordered crystals, without zero-point energy, spin–orbit coupling, a Hubbard U or long-range dispersion forces. Here r²SCAN relaxes each crystal first and searches its magnetic orders. r²SCAN0 then relaxes it again on a coarser k-mesh, and its energy is corrected to the usual mesh by the change that r²SCAN shows between the two. In HSE06, where we tested it, that leaves an error of about 2 meV per atom in an insulator, and up to 20 in a metal. Where both functionals give a crystal no moments and a gap of over 0.15 eV, and r²SCAN shows that the coarser mesh displaces its structure, that is corrected in the same way.", "caveats": ["Here k is in the reciprocal axes of the conventional cell. r²SCAN0 is meant for wide gaps. In our tests, those that it put under 5 eV were 0.8 eV too wide on average.", "Spin–orbit coupling, which is left out, may narrow this gap. In our tests on 266 insulators with bismuth, pooled over methods from PBE and r²SCAN to hybrids and G₀W₀, it took 0.45 eV off the gap in the median, and up to 1.7."]}, "structure": {"cell": {"a": 6.65, "b": 6.962, "c": 18.076, "beta": 108.3}, "sites": [["Rb", "4e", 0.2134, 0.2422, 0.4659], ["Bi", "4e", 0.2642, 0.17, 0.2208], ["Ge", "4e", 0.2949, 0.731, 0.8423], ["S", "4e", 0.081, 0.7302, 0.4117], ["S", "4e", 0.0996, 0.675, 0.719], ["S", "4e", 0.4938, 0.5151, 0.1313], ["S", "4e", 0.5014, 0.0125, 0.1449]], "relaxed_in": "r²SCAN0", "starting_structure": "a measured one from the Crystallography Open Database", "before_relaxation": {"space_group": "P2_1/c", "cell": {"a": 6.586, "b": 6.856, "c": 17.981, "beta": 109.07}, "sites": [["Rb", "4e", 0.2097, 0.2431, 0.4646], ["Bi", "4e", 0.2653, 0.1829, 0.2193], ["Ge", "4e", 0.2988, 0.7263, 0.8437], ["S", "4e", 0.087, 0.7398, 0.4152], ["S", "4e", 0.0954, 0.6712, 0.719], ["S", "4e", 0.4796, 0.521, 0.1309], ["S", "4e", 0.4964, 0.0103, 0.1426]]}}, "values": {"volume_Å3_per_atom": 28.38, "density_g_per_cm3": 4.14, "formation_energy_eV_per_atom": -0.768, "band_gap_eV": 3.79, "least_direct_gap_eV": 3.89, "magnetic_order": "none"}, "measured": ["Measured at 153 K: a = 6.586 Å, b = 6.856 Å, c = 17.981 Å and β = 109.07° (Yao et al., Inorganic Chemistry, 2002; COD 4319064). The relaxed volume is 3.5% larger. In the measured cell, the relaxed fractional coordinates put every atom within 0.10 Å of its measured place."], "notes_on_the_results": {"notes": ["Relaxed RbBiGeS₄: space group P2_1/c, 28 atoms in the primitive cell, 28.38 Å³ per atom, 4.14 g/cm³", "Neighbours: Rb has 8 S at 3.39 to 3.73 Å. Bi has 7 S at 2.63 to 3.50 Å [1 more S at 4.17 Å]. Ge has 4 S at 2.17 to 2.23 Å [GeS₄ tetrahedron, angles 102 to 118°]. S1 has 1 Ge at 2.19 Å, 1 Bi at 2.78 Å (Ge–S–Bi 92°) and 3 Rb (1 at 3.39, 1 at 3.57 and 1 at 3.73 Å). S2 has 1 Ge at 2.23 Å, 2 Bi at 2.64 and 3.14 Å and 1 Rb at 3.39 Å. S3 has 1 Ge at 2.17 Å, 1 Bi at 2.86 Å (Ge–S–Bi 88°) and 2 Rb at 3.40 and 3.48 Å. S4 has 1 Ge at 2.21 Å, 2 Bi at 2.63 and 3.41 Å and 2 Rb at 3.63 and 3.68 Å. The shortest Bi–Ge distance is 3.52 Å and Rb–Ge 3.95 Å.", "Formation energy: −0.768 eV per atom, from bcc Rb (space group Im-3m), rhombohedral Bi (space group R-3m), Ge (space group Fd-3m) and orthorhombic S₈ (space group Fddd).", "Magnetism: no moments.", "r²SCAN had relaxed the crystal to 28.20 Å³ per atom.", "Band gap (r²SCAN0): 3.79 eV, indirect, from a point near k = (0.29, 0.16, −0.55) to the zone-boundary point k = (0.5, 0, 0). At their nearest, the two edges' k-points lie 0.26 Å⁻¹ apart. The least direct gap is 3.89 eV, at the zone-boundary point k = (0.5, 0, 0). Spin–orbit coupling, which is left out, may narrow this gap. In our tests on 266 insulators with bismuth, pooled over methods from PBE and r²SCAN to hybrids and G₀W₀, it took 0.45 eV off the gap in the median, and up to 1.7. On this structure r²SCAN's gap is 2.44 eV, and its least direct gap is 2.53 eV. Here k is in the reciprocal axes of the conventional cell. r²SCAN0 is meant for wide gaps. In our tests, those that it put under 5 eV were 0.8 eV too wide on average."]}, "run_times": {"this_calculation": ["r²SCAN single point, 3 runs (28 atoms): from 12 s to 26 s (both of those: 60 k-points) on 16 vCPUs, summing to 58 s.", "r²SCAN single point (28 atoms, 9 k-points): 10 s on 4 vCPUs (AMD EPYC).", "r²SCAN relaxation (28 atoms, 12 k-points, 9 steps): 21 s on 16 vCPUs (Intel Xeon).", "r²SCAN0 relaxation (28 atoms, 9 k-points, 9 steps): 4.4 min on 16 vCPUs (Intel Xeon).", "r²SCAN single point with band energies, 3 runs (28 atoms, 12 k-points): from 10 s (bands at 26 k-points) to 21 s (bands at 58 k-points) on 16 vCPUs (AMD EPYC), summing to 41 s.", "r²SCAN0 single point with band energies (28 atoms, 12 k-points, bands at 3 k-points): 80 s on 32 vCPUs (AMD EPYC).", "Together these used 2.4 vCPU-hours."]}}